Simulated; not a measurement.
{"material": "amorphous C₄₆Si₂₄H₁₉N₁₁ at 2.777 g/cm³", "family": "covalent amorphous films", "design": {"base": "C", "second": "Si", "second_percent": 24, "third": "H", "third_percent": 19, "fourth": "N", "fourth_percent": 11, "packing": 103}, "nominal_atomic_percent": {"C": 46.0, "H": 19.0, "N": 11.0, "Si": 24.0}, "method": "One cell of this glass, which learned potentials quenched from the melt and DFT then relaxed. One cell's values scatter about the glass's. Springs hindered gas molecules from forming while it was hot, and where there is Si they also hinder any O from bonding to C or H. The density is an input. So fast a quench leaves far more dangling bonds than a real film has, and the composition may really crystallise or unmix. VASP then calculated the cells in r²SCAN+rVV10 at one k-point, without spin. A cell counts as relaxed if no force is over 0.15 eV/Å. A learned potential proposes how the ions follow a strain or a field, and directions in which it slides are pinned. That can leave one cell's modulus a fifth too high. The moduli are Voigt's averages, an upper bound. Neighbours are counted within 0.4 Å of the sum of their covalent radii but not across four-membered rings, and their means are over the atoms other than hydrogen. The mean bond length averages each kind of bond's median, and leaves out bonds to hydrogen. The formation energy is from the elements' crystals and molecules, whose runs had their own cutoff and k-meshes, with no correction. The electrons' responses are plain r²SCAN's. The spectrum is of independent electrons on a finer mesh, with the empty bands raised by HSE06's shift. The index is at 633 nm, from ε∞ in a finite field, with that spectrum's dispersion. A defect's absorption can pull a cell's index below √ε∞.", "check_against_measurements": {"summary": "Against measurements on deposited films, at their measured densities, this method's mean error, and its root-mean-square error in a change, were: Young's modulus 15% high and 31% (9 cases, and 4 with no value); index 31% high and 76% (10 cases, and 7 with no value); dielectric constant κ 4% low and 23% (13 cases, and 1 with no value). Over amorphous materials of all sorts, they were 1% high and 2% for 50 bond lengths, and 1% high and 13% for 53 coordination numbers. The index did no better than predicting no change. No formation energy or thermal conductivity was compared.", "properties": {"Young's modulus": {"bar": "missed, with an error in a change of 31%, against a bar of 22% and 143% for predicting no change", "least_change_taken_as_resolved": "37%"}, "dielectric constant κ": {"bar": "missed, with an error in a change of 23%, against a bar of 15% and 40% for predicting no change", "least_change_taken_as_resolved": "27%"}, "mean bond length": {"bar": "missed, with an error in a change of 2.7% among films, against a bar of 2% and 22% for predicting no change", "least_change_taken_as_resolved": "4%"}, "mean coordination number": {"bar": "missed, with an error in a change of 13% (15% among films), against a bar of 10% and 69% for predicting no change", "least_change_taken_as_resolved": "17%"}}, "failed": {"refractive index": "an error in a change of 76%, against a bar of 3.5% and 18% for predicting no change"}}, "atoms_in_the_cell": {"C": 52, "H": 21, "N": 13, "Si": 27}, "density_g_per_cm3": 2.777, "youngs_modulus_gpa": 283.294, "mean_coordination": 3.641, "mean_bond_length_angstrom": 1.711, "formation_energy_ev_per_atom": 0.055, "pressure_gpa": 10.16, "bulk_modulus_gpa": 204.09, "shear_modulus_gpa": 111.652, "hse06_gap_between_levels_at_gamma_ev": 0.745, "failures": ["It gave no response to a field. Its ε∞ was very uneven or far too large, as a level in the gap can make it, and is left out."], "structure_from_the_learned_potential": {"cubic_cell_side_angstrom": 9.825, "positions_angstrom": {"C": [[1.056, 4.568, 1.371], [0.175, 6.86, 7.596], [9.419, 6.651, 1.513], [0.999, 8.865, 5.821], [3.131, 7.048, 7.438], [3.595, 8.712, 1.601], [3.506, 2.79, 1.146], [3.317, 5.967, 6.641], [2.024, 1.426, 9.304], [5.211, 2.672, 5.597], [7.044, 5.166, 5.979], [6.842, 8.889, 0.238], [3.02, 6.619, 8.904], [4.621, 9.42, 2.249], [6.325, 1.976, 1.047], [1.298, 8.377, 2.22], [8.967, 9.322, 1.671], [5.838, 7.418, 5.093], [2.809, 6.65, 3.012], [3.486, 5.935, 5.251], [4.299, 4.565, 3.375], [2.612, 7.818, 2.114], [5.527, 0.178, 4.558], [0.107, 8.102, 1.369], [3.887, 4.688, 4.778], [3.647, 5.534, 2.376], [3.348, 5.175, 9.116], [0.456, 6.212, 6.303], [0.476, 8.357, 9.779], [3.439, 7.101, 4.336], [1.087, 9.242, 3.243], [2.946, 0.688, 6.566], [4.421, 0.082, 9.26], [8.48, 9.066, 3.045], [6.423, 7.512, 0.936], [9.543, 8.944, 3.847], [8.519, 4.335, 7.722], [4.045, 7.456, 9.634], [4.982, 9.109, 3.562], [5.264, 6.895, 0.159], [7.27, 4.287, 7.112], [4.495, 2.817, 8.243], [2.392, 1.927, 0.813], [8.207, 9.607, 0.418], [4.849, 7.674, 4.0], [0.003, 8.189, 5.067], [9.087, 8.98, 9.12], [0.266, 5.603, 0.515], [9.475, 6.859, 5.203], [3.552, 8.84, 0.105], [6.141, 2.51, 2.555], [4.172, 3.718, 5.741]], "H": [[5.156, 7.074, 3.147], [5.366, 4.813, 3.384], [9.704, 0.298, 1.735], [5.07, 9.388, 8.568], [5.007, 8.919, 7.002], [9.731, 6.352, 2.518], [7.465, 8.823, 3.323], [1.82, 6.284, 3.298], [0.051, 7.923, 7.432], [4.467, 6.033, 1.872], [9.009, 6.533, 7.927], [2.802, 7.891, 4.738], [5.994, 7.834, 1.887], [9.447, 9.704, 8.396], [6.789, 7.139, 4.653], [5.472, 6.639, 5.73], [7.069, 7.036, 8.007], [6.937, 6.132, 6.464], [1.484, 6.34, 6.004], [6.109, 4.962, 5.473], [1.075, 4.909, 2.413]], "N": [[9.449, 4.135, 4.982], [7.504, 5.39, 3.173], [7.522, 9.284, 6.809], [1.445, 1.765, 1.83], [9.332, 2.705, 9.771], [3.372, 1.675, 3.766], [7.204, 1.747, 8.107], [7.508, 4.664, 0.808], [9.792, 1.418, 7.155], [0.823, 1.746, 4.586], [8.829, 2.844, 2.697], [7.894, 1.767, 5.178], [1.48, 3.667, 7.472]], "Si": [[6.055, 8.961, 5.985], [5.571, 0.299, 0.827], [1.896, 9.341, 9.244], [8.134, 1.088, 6.785], [1.821, 1.101, 3.375], [0.732, 2.381, 8.367], [7.791, 1.611, 9.742], [8.372, 5.487, 4.684], [3.321, 4.208, 7.456], [6.376, 1.811, 4.334], [5.233, 5.202, 9.289], [6.049, 2.871, 7.331], [2.352, 8.716, 7.022], [7.517, 8.403, 8.333], [7.649, 6.228, 1.616], [0.172, 4.454, 6.601], [4.252, 2.809, 2.813], [2.86, 4.59, 0.962], [5.034, 3.049, 0.131], [1.134, 0.824, 5.992], [8.773, 4.452, 9.485], [1.133, 6.744, 9.146], [0.252, 2.929, 1.552], [3.542, 1.313, 8.219], [4.086, 1.227, 5.264], [7.429, 3.841, 2.364], [9.207, 2.592, 4.385]]}}, "structure_relaxed_by_dft": {"cubic_cell_side_angstrom": 9.825, "positions_angstrom": {"C": [[1.042, 4.543, 1.353], [0.178, 6.877, 7.567], [9.428, 6.635, 1.5], [1.0, 8.88, 5.808], [3.131, 7.069, 7.462], [3.61, 8.673, 1.64], [3.521, 2.773, 1.154], [3.287, 5.985, 6.664], [2.012, 1.472, 9.307], [5.193, 2.688, 5.598], [7.058, 5.161, 5.962], [6.851, 8.882, 0.209], [3.036, 6.641, 8.929], [4.702, 9.331, 2.263], [6.326, 1.967, 1.043], [1.282, 8.392, 2.175], [8.963, 9.301, 1.645], [5.828, 7.421, 5.184], [2.794, 6.648, 3.04], [3.464, 5.95, 5.268], [4.286, 4.573, 3.4], [2.614, 7.819, 2.127], [5.55, 0.177, 4.567], [0.093, 8.087, 1.351], [3.877, 4.708, 4.797], [3.645, 5.538, 2.39], [3.323, 5.178, 9.106], [0.463, 6.245, 6.264], [0.474, 8.358, 9.769], [3.434, 7.114, 4.353], [1.095, 9.245, 3.22], [2.934, 0.694, 6.577], [4.392, 0.093, 9.294], [8.472, 9.068, 3.023], [6.442, 7.496, 0.89], [9.545, 8.976, 3.828], [8.528, 4.338, 7.695], [4.042, 7.474, 9.652], [5.046, 9.058, 3.572], [5.257, 6.902, 0.133], [7.256, 4.276, 7.096], [4.475, 2.821, 8.252], [2.39, 1.95, 0.808], [8.208, 9.598, 0.388], [4.87, 7.64, 4.053], [9.813, 8.211, 5.044], [9.092, 8.964, 9.101], [0.271, 5.585, 0.499], [9.463, 6.883, 5.163], [3.524, 8.846, 0.147], [6.134, 2.506, 2.553], [4.161, 3.73, 5.762]], "H": [[5.208, 7.0, 3.237], [5.36, 4.811, 3.423], [9.686, 0.285, 1.718], [5.034, 9.389, 8.6], [5.016, 9.059, 7.049], [9.753, 6.333, 2.501], [7.474, 8.737, 3.295], [1.802, 6.277, 3.317], [0.067, 7.944, 7.415], [4.466, 6.044, 1.883], [9.021, 6.52, 7.901], [2.811, 7.915, 4.767], [6.03, 7.808, 1.859], [9.451, 9.682, 8.369], [6.795, 7.158, 4.762], [5.472, 6.659, 5.851], [7.06, 7.012, 7.988], [7.025, 6.133, 6.45], [1.48, 6.409, 5.95], [6.119, 5.0, 5.446], [1.047, 4.874, 2.404]], "N": [[9.475, 4.148, 4.947], [7.492, 5.373, 3.155], [7.547, 9.296, 6.813], [1.454, 1.774, 1.823], [9.313, 2.67, 9.767], [3.38, 1.663, 3.768], [7.176, 1.745, 8.116], [7.545, 4.634, 0.797], [9.782, 1.414, 7.16], [0.822, 1.747, 4.576], [8.816, 2.82, 2.694], [7.886, 1.799, 5.193], [1.465, 3.669, 7.458]], "Si": [[6.061, 8.996, 6.022], [5.577, 0.287, 0.824], [1.887, 9.37, 9.282], [8.123, 1.105, 6.794], [1.831, 1.093, 3.375], [0.713, 2.383, 8.358], [7.785, 1.596, 9.747], [8.38, 5.491, 4.652], [3.287, 4.222, 7.488], [6.379, 1.808, 4.323], [5.248, 5.197, 9.232], [6.033, 2.892, 7.357], [2.34, 8.746, 7.031], [7.528, 8.382, 8.318], [7.656, 6.209, 1.588], [0.176, 4.484, 6.575], [4.258, 2.813, 2.829], [2.857, 4.581, 0.957], [5.043, 3.051, 0.142], [1.126, 0.829, 5.991], [8.779, 4.424, 9.452], [1.136, 6.741, 9.128], [0.225, 2.911, 1.544], [3.531, 1.321, 8.229], [4.089, 1.206, 5.268], [7.421, 3.824, 2.342], [9.21, 2.597, 4.376]]}}, "run_times": ["melt and quenches on learned NEPs in LAMMPS, and an anneal on PET-MAD-S 1.6, 6 runs (113 to 115 atoms): 5,110 to 6,494 s each on 4 vCPUs (AMD EPYC).", "r²SCAN+rVV10 relaxation in VASP, 6 runs (113 to 115 atoms): 388 to 575 s each on 16 vCPUs (AMD EPYC, Intel Xeon).", "r²SCAN response to a field in VASP, with no result: 34 s on 16 vCPUs (Intel Xeon).", "r²SCAN+rVV10 elastic constants in VASP, 6 runs (113 to 115 atoms): 548 to 1,238 s each on 16 vCPUs (AMD EPYC, Intel Xeon).", "HSE06 levels in VASP, 4 runs (113 to 115 atoms): 69 to 117 s each on 16 vCPUs (AMD EPYC).", "r²SCAN optical spectrum in VASP, 4 runs (113 to 115 atoms): 324 to 503 s each on 16 vCPUs (AMD EPYC, Intel Xeon).", "r²SCAN response to a field in VASP, 3 runs (113 to 115 atoms): 744 to 1,915 s each on 16 vCPUs (AMD EPYC, Intel Xeon).", "r²SCAN+rVV10 force constants in VASP, 3 runs (113 to 115 atoms): 326 to 671 s each on 16 vCPUs (AMD EPYC, Intel Xeon)."]}